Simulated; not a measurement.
{"formula": "Y2B3C2", "space_group": "Cmmm", "property": "surface energy and work function", "of": {"face": "(1 1 0)", "termination": "Y, with B at 0.48 Å beneath it as cut"}, "method": {"name": "r²SCAN on a slab", "program": "dft", "known_error": "In our r²SCAN tests, work functions were 0.2 eV too low on average and up to 0.7 (37 faces of 16 crystals), and five elements' mean surface energies within 21% of measurement; compounds' are untested."}, "notes": ["The surface stress is rough: in our test on one face of a metal, it went from 0.8 to 1.9 N/m with the mesh and the thickness.", "The cut breaks 31.1 Y–B (2.73 to 3.11 Å), 15.6 Y–C (2.53 Å), 11.7 Y–Y (3.39 to 3.55 Å) and 3.9 B–B (1.92 Å) bonds per nm², for the two new faces together.", "The slab is bare and stoichiometric. A learned potential (PET-OMat) chose its cut and starting positions, from which r²SCAN relaxed it. A reconstruction may have been missed, and no other thickness was tried."], "values": {"surface_energy_J_per_m2": 1.86, "work_function_eV": 2.6, "tensile_surface_stress_averaged_over_directions_N_per_m": 0.8, "outer_atoms_move_out_from_slab_middle_A": {"Y": -0.05}}, "structure": {"cell": {"a": 3.395, "b": 13.7, "c": 3.643}, "sites": [["Y", "4i", 0, 0.1361, 0], ["B", "2c", 0.5, 0, 0.5], ["B", "4j", 0, 0.2829, 0.5], ["C", "4j", 0, 0.3953, 0.5]], "relaxed_in": "r²SCAN", "starting_structure": "a measured one from the Crystallography Open Database", "slab": {"atoms": 28, "thickness_A": 13.2, "surface_cell": {"a": 3.64, "b": 7.06, "gamma": 90.0}}}, "ground_state": {"method": "r²SCAN", "program": "dft", "energy_above_hull_meV_per_atom": 3, "magnetic_order": "none"}, "run_times": {"this_property": ["The learned potential PET-OMat, first guess at the structure, which DFT may not use (7 atoms): 8 s on 4 vCPUs (AMD EPYC).", "The learned potential PET-OMat, screening and relaxations of candidate slabs, 3 runs (at most 112 atoms): from 91 s (1 face) to 5.1 min (14 faces) on 16 vCPUs (AMD EPYC), summing to 8.4 min.", "r²SCAN relaxation in a fixed cell, 3 runs (cell with vacuum): from 29 s (28 atoms, 60 k-points, 6 steps) to 57 s (56 atoms, 36 k-points, 7 steps) on 16 vCPUs (AMD EPYC), summing to 2.1 min.", "r²SCAN single point, 6 runs: from 9 s (7 atoms, 2,400 k-points) to 40 s (56 atoms, 64 k-points, cell with vacuum) on 16 vCPUs (AMD EPYC), summing to 2.2 min.", "Together these used 3.4 vCPU-hours.", "These runs were for 3 cuts of its faces together."]}}